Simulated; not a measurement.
{"series": "on hydroxylated monoclinic HfO₂(-111), with 2.3 terminal OH and 2.3 bridging OH per nm²: HY replaces a surface OH with Y, releasing H₂O", "what_changes": "the molecule HY", "about": "These values are gathered from the members' own records, and the series may have further members that aren't given here. A pair of members is compared in the methods that have both. The methods disagree on it if two put it in opposite orders, each by more than any stated margin, and it's otherwise too close to tell if one is within that margin. Signs are counted likewise. A percentage is null where the mean size is within the margin. Agreement between methods doesn't show that they're right.", "quantities": [{"quantity": "the barrier from the lowest earlier minimum on the surface to the saddle, in eV"}, {"quantity": "the largest rise on the whole way from the reactants to the products, any desorption included, in eV", "methods_and_checks": ["Plane-wave PAW DFT on slabs in the DFT code, with no zero-point terms. A learned potential proposed the structures, r²SCAN+rVV10 converged them, and any other method is a single point on those. This sort of step hasn't been checked against measurements. Where 17 of our saddles' energies from the gas were set against experiments, mostly for small molecules on silicon and metals, r²SCAN+rVV10 was off by 0.38 eV on average (70% of their mean size), and too low in 16. On the same structures the error was 0.30 eV (55%) in rev-vdW-DF2, 0.28 eV (51%) in RPBE. RPBE has no dispersion term, so can put a state that dispersion binds, as it does a large adsorbed molecule, far too high. The methods' agreement is therefore also counted without it."], "members": [{"member": "CF₃COOH", "note": "Only a later part of the step has a saddle."}, {"member": "EtSH", "note": "Its own record lists a doubt. It counts from the gas bound at another site.", "r²SCAN+rVV10": 1.2, "HSE06-D3(BJ)": 1.05, "rev-vdW-DF2": 1.08, "RPBE": 0.48, "ωB97M-V": 1.16}, {"member": "MeSO₃H", "note": "A path with no barrier was found. The rise from the adsorbed complex is unknown."}, {"member": "aniline", "note": "Its own record lists a doubt. It counts from the gas bound at another site.", "r²SCAN+rVV10": 1.77, "HSE06-D3(BJ)": 1.69, "rev-vdW-DF2": 1.64, "RPBE": 1.13, "ωB97M-V": 1.83}], "agreement": {"margin": 0.03, "all methods but RPBE": {"on_each_member's_sign": {"agree": 2, "disagree": 0}, "on_each_pair's_order": {"agree": 1, "disagree": 0}}, "all methods": {"on_each_member's_sign": {"agree": 2, "disagree": 0}, "on_each_pair's_order": {"agree": 1, "disagree": 0}}, "HSE06-D3(BJ) against r²SCAN+rVV10": {"on_each_member's_sign": {"agree": 2, "disagree": 0}, "on_each_pair's_order": {"agree": 1, "disagree": 0}, "mean_difference": -0.115, "mean_absolute_difference_as_percent_of_the_mean_size": 7.7, "mean_absolute_difference_in_changes_between_members_as_percent_of_their_mean_size": 12.3}, "rev-vdW-DF2 against r²SCAN+rVV10": {"on_each_member's_sign": {"agree": 2, "disagree": 0}, "on_each_pair's_order": {"agree": 1, "disagree": 0}, "mean_difference": -0.125, "mean_absolute_difference_as_percent_of_the_mean_size": 8.4, "mean_absolute_difference_in_changes_between_members_as_percent_of_their_mean_size": 1.8}, "ωB97M-V against r²SCAN+rVV10": {"on_each_member's_sign": {"agree": 2, "disagree": 0}, "on_each_pair's_order": {"agree": 1, "disagree": 0}, "mean_difference": 0.01, "mean_absolute_difference_as_percent_of_the_mean_size": 3.4, "mean_absolute_difference_in_changes_between_members_as_percent_of_their_mean_size": 17.5}, "RPBE against r²SCAN+rVV10": {"on_each_member's_sign": {"agree": 2, "disagree": 0}, "on_each_pair's_order": {"agree": 1, "disagree": 0}, "mean_difference": -0.68, "mean_absolute_difference_as_percent_of_the_mean_size": 45.8, "mean_absolute_difference_in_changes_between_members_as_percent_of_their_mean_size": 14.0}}}, {"quantity": "the saddle's energy from the gas, in eV"}, {"quantity": "the adsorption energy, in eV", "methods_and_checks": ["Plane-wave PAW DFT on slabs in the DFT code, with no zero-point terms. A learned potential proposed the structures, r²SCAN+rVV10 converged them, and any other method is a single point on those. This sort of step hasn't been checked against measurements. Where 17 of our saddles' energies from the gas were set against experiments, mostly for small molecules on silicon and metals, r²SCAN+rVV10 was off by 0.38 eV on average (70% of their mean size), and too low in 16. On the same structures the error was 0.30 eV (55%) in rev-vdW-DF2, 0.28 eV (51%) in RPBE. RPBE has no dispersion term, so can put a state that dispersion binds, as it does a large adsorbed molecule, far too high. The methods' agreement is therefore also counted without it."], "members": [{"member": "CF₃COOH", "note": "Its own record lists a doubt. Its path starts with one bond already parted, for which no saddle was located. Its barrier is out of a deeper well, in which a bond has already changed. ", "r²SCAN+rVV10": -0.97, "HSE06-D3(BJ)": -0.82, "rev-vdW-DF2": -0.72, "RPBE": 0.15, "ωB97M-V": -0.96}, {"member": "EtSH", "note": "Its own record lists a doubt.", "r²SCAN+rVV10": -1.12, "HSE06-D3(BJ)": -1.19, "rev-vdW-DF2": -0.97, "RPBE": -0.07, "ωB97M-V": -1.1}, {"member": "MeSO₃H", "r²SCAN+rVV10": -1.58, "HSE06-D3(BJ)": -1.5, "rev-vdW-DF2": -1.27, "RPBE": -0.12, "ωB97M-V": -1.63}, {"member": "aniline", "note": "Its own record lists a doubt.", "r²SCAN+rVV10": -1.58, "HSE06-D3(BJ)": -1.67, "rev-vdW-DF2": -1.38, "RPBE": -0.39, "ωB97M-V": -1.68}], "agreement": {"margin": 0.03, "all methods but RPBE": {"on_each_member's_sign": {"agree": 4, "disagree": 0}, "on_each_pair's_order": {"agree": 5, "disagree": 0, "too_close_to_tell": 1}}, "all methods": {"on_each_member's_sign": {"agree": 3, "disagree": 1}, "on_each_pair's_order": {"agree": 5, "disagree": 0, "too_close_to_tell": 1}}, "HSE06-D3(BJ) against r²SCAN+rVV10": {"on_each_member's_sign": {"agree": 4, "disagree": 0}, "on_each_pair's_order": {"agree": 5, "disagree": 0, "too_close_to_tell": 1}, "mean_difference": 0.0175, "mean_absolute_difference_as_percent_of_the_mean_size": 7.4, "mean_absolute_difference_in_changes_between_members_as_percent_of_their_mean_size": 38.0}, "rev-vdW-DF2 against r²SCAN+rVV10": {"on_each_member's_sign": {"agree": 4, "disagree": 0}, "on_each_pair's_order": {"agree": 5, "disagree": 0, "too_close_to_tell": 1}, "mean_difference": 0.228, "mean_absolute_difference_as_percent_of_the_mean_size": 17.3, "mean_absolute_difference_in_changes_between_members_as_percent_of_their_mean_size": 23.1}, "ωB97M-V against r²SCAN+rVV10": {"on_each_member's_sign": {"agree": 4, "disagree": 0}, "on_each_pair's_order": {"agree": 5, "disagree": 0, "too_close_to_tell": 1}, "mean_difference": -0.03, "mean_absolute_difference_as_percent_of_the_mean_size": 3.4, "mean_absolute_difference_in_changes_between_members_as_percent_of_their_mean_size": 18.3}, "RPBE against r²SCAN+rVV10": {"on_each_member's_sign": {"agree": 3, "disagree": 1}, "on_each_pair's_order": {"agree": 5, "disagree": 0, "too_close_to_tell": 1}, "mean_difference": 1.21, "mean_absolute_difference_as_percent_of_the_mean_size": 91.8, "mean_absolute_difference_in_changes_between_members_as_percent_of_their_mean_size": 56.8}}}, {"quantity": "the reaction energy, in eV", "methods_and_checks": ["Plane-wave PAW DFT on slabs in the DFT code, with no zero-point terms. A learned potential proposed the structures, r²SCAN+rVV10 converged them, and any other method is a single point on those. This sort of step hasn't been checked against measurements. Where 17 of our saddles' energies from the gas were set against experiments, mostly for small molecules on silicon and metals, r²SCAN+rVV10 was off by 0.38 eV on average (70% of their mean size), and too low in 16. On the same structures the error was 0.30 eV (55%) in rev-vdW-DF2, 0.28 eV (51%) in RPBE. RPBE has no dispersion term, so can put a state that dispersion binds, as it does a large adsorbed molecule, far too high. The methods' agreement is therefore also counted without it."], "members": [{"member": "CF₃COOH", "note": "Its own record lists a doubt. Its barrier is out of a deeper well, in which a bond has already changed. ", "r²SCAN+rVV10": -1.24, "HSE06-D3(BJ)": -1.24, "rev-vdW-DF2": -1.08, "RPBE": -0.68, "ωB97M-V": -1.31}, {"member": "EtSH", "note": "Its own record lists a doubt.", "r²SCAN+rVV10": -0.15, "HSE06-D3(BJ)": -0.37, "rev-vdW-DF2": -0.1, "RPBE": 0.38, "ωB97M-V": -0.18}, {"member": "MeSO₃H", "r²SCAN+rVV10": -1.72, "HSE06-D3(BJ)": -1.83, "rev-vdW-DF2": -1.48, "RPBE": -0.87, "ωB97M-V": -1.86}, {"member": "aniline", "note": "Its own record lists a doubt. In RPBE another of its products lies lower.", "r²SCAN+rVV10": 0.13, "HSE06-D3(BJ)": -0.04, "rev-vdW-DF2": 0.24, "RPBE": 1.0, "ωB97M-V": 0.02}], "agreement": {"margin": 0.03, "all methods but RPBE": {"on_each_member's_sign": {"agree": 3, "disagree": 1}, "on_each_pair's_order": {"agree": 6, "disagree": 0}}, "all methods": {"on_each_member's_sign": {"agree": 2, "disagree": 2}, "on_each_pair's_order": {"agree": 6, "disagree": 0}}, "HSE06-D3(BJ) against r²SCAN+rVV10": {"on_each_member's_sign": {"agree": 3, "disagree": 1}, "on_each_pair's_order": {"agree": 6, "disagree": 0}, "mean_difference": -0.125, "mean_absolute_difference_as_percent_of_the_mean_size": 15.4, "mean_absolute_difference_in_changes_between_members_as_percent_of_their_mean_size": 10.8}, "rev-vdW-DF2 against r²SCAN+rVV10": {"on_each_member's_sign": {"agree": 4, "disagree": 0}, "on_each_pair's_order": {"agree": 6, "disagree": 0}, "mean_difference": 0.14, "mean_absolute_difference_as_percent_of_the_mean_size": 17.3, "mean_absolute_difference_in_changes_between_members_as_percent_of_their_mean_size": 9.3}, "ωB97M-V against r²SCAN+rVV10": {"on_each_member's_sign": {"agree": 3, "disagree": 0, "too_close_to_tell": 1}, "on_each_pair's_order": {"agree": 6, "disagree": 0}, "mean_difference": -0.0875, "mean_absolute_difference_as_percent_of_the_mean_size": 10.8, "mean_absolute_difference_in_changes_between_members_as_percent_of_their_mean_size": 5.6}, "RPBE against r²SCAN+rVV10": {"on_each_member's_sign": {"agree": 3, "disagree": 1}, "on_each_pair's_order": {"agree": 6, "disagree": 0}, "mean_difference": 0.703, "mean_absolute_difference_as_percent_of_the_mean_size": 86.7, "mean_absolute_difference_in_changes_between_members_as_percent_of_their_mean_size": 19.7}}}]}